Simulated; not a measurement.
{"formula": "NiAl6", "space_group": "Cmcm", "property": "electric field gradients and quadrupole couplings", "method": {"name": "r²SCAN", "program": "our DFT code", "known_error": "In our tests on 74 crystals, 83 quadrupole couplings of various elements lay typically 10% from the measured ones, and within 25% four times in five, though small ones can be far off."}, "notes": ["The gradients are for atoms at rest. Vzz is the tensor's principal value of largest size. A coupling is the size of eQVzz/h, for the isotope's tabulated quadrupole moment Q (Stone, IAEA, INDC(NDS)-0833, 2021). A site's number counts its element's sites in the structure's order.", "The gradient at Ni is less sure than the known error says. In our repeats of gradients over 0.3 × 10²¹ V/m² that passed our other checks, our DFT code's and VASP's sizes differed by over a quarter at 17 of 48 sites of Ni and 12 of 44 of Ir, against 4% of all others."], "caution": "Some of these results are doubtful; see the notes after them.", "values": {"sites": {"Ni": {"Vzz_1e21_V_per_m2": 1.13, "asymmetry": 0.58, "isotope": "61Ni", "quadrupole_coupling_size_MHz": 4.44, "highest_NQR_line_MHz": 2.34}, "Al1": {"Vzz_1e21_V_per_m2": 1.22, "asymmetry": 0.47, "Vzz_axis": "along b", "isotope": "27Al", "quadrupole_coupling_size_MHz": 4.34, "highest_NQR_line_MHz": 1.25}, "Al2": {"Vzz_1e21_V_per_m2": -1.68, "asymmetry": 0.31, "Vzz_axis": "towards a neighbouring Ni", "isotope": "27Al", "quadrupole_coupling_size_MHz": 5.95, "highest_NQR_line_MHz": 1.75}, "Al3": {"Vzz_1e21_V_per_m2": -1.82, "asymmetry": 0.22, "Vzz_axis": "at 13° to its shortest bond (to Ni)", "isotope": "27Al", "quadrupole_coupling_size_MHz": 6.46, "highest_NQR_line_MHz": 1.92}}}, "structure": {"cell": {"a": 7.532, "b": 6.295, "c": 8.849}, "sites": [["Ni", "4c", 0, 0.0328, 0.25], ["Al", "8e", 0.1812, 0, 0], ["Al", "8f", 0, 0.3577, 0.1026], ["Al", "8g", 0.1831, 0.7049, 0.25]], "relaxed_in": "r²SCAN", "starting_structure": "a calculated one from the Alexandria database"}, "ground_state": {"method": "r²SCAN", "program": "our DFT code", "energy_above_hull_meV_per_atom": 84, "magnetic_order": "none"}, "notes_on_the_results": {"notes": ["By Löwdin's projections, Al1's p orbital along the axis of Vzz holds 0.69 electrons, and the two across it 0.76 each on average; Al2's p orbital along the axis of Vzz holds 0.78 electrons, and the two across it 0.70 each on average; Al3's p orbital along the axis of Vzz holds 0.78 electrons, and the two across it 0.64 each on average. These counts move charge from anions to cations, so they compare only between sites with like neighbours, and to about 0.03 electron. In our tests an imbalance of under 0.2 electron followed the gradient poorly.", "At Ni, a coarser mesh of k-points may change the gradient by up to a quarter, or by 0.04 × 10²¹ V/m² where it is small."]}, "run_times": {"this_property": ["Our DFT code, r²SCAN single point with electric field gradients, 2 runs (14 atoms): 6 s (500 k-points) and 11 s (980 k-points) on 16 vCPUs (AMD EPYC).", "Our DFT code, r²SCAN single point (14 atoms, 500 k-points): 8 s on 16 vCPUs (AMD EPYC).", "Together these used 6.7 vCPU-minutes."]}}